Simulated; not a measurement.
{"material": "amorphous SiO₂/largely crystalline HfO₂ with an oxide layer of 50% Tc and 50% Yb", "family": "dipole layers between amorphous silica and largely crystalline hafnia", "design": {"dopant": "Tc", "codopant": "Yb", "share": 50}, "added_cations_1e14_per_cm2": {"Tc": 3.63, "Yb": 3.63}, "method": "Learned potentials made this structure. NEP89 quenched the two films, and PET-MAD relaxed them, and then, with every mass set to 25 u, melted the middle of the stack at 5000 K, held it at 3200 K for 4.5 ps, cooled it to 1400 K in 9 ps and then to 100 K, and relaxed it. r²SCAN in VASP at 420 eV (PAW, Γ point, dipole correction) then relaxed it for up to 12 steps, towards 0.12 eV/Å. Atoms tagged 0 stayed where the potentials put them, and those tagged 2 moved as one body. A threshold shift is the vacuum step of a blank, which is the same stack with a layer of HfO₂, less this stack's. The learned potential is poor for open 4f shells, so it melted Lu in place of Yb, and only the DFT relaxation tells the two apart. There Yb is trivalent, with its 4f electrons held in the core, so their levels are left out of the gap. In trials with Tc alone, no chain of bonds joined the silica to the hafnia in 8 of 11 cells. The shift of such a cell is that of two separate faces with the oxide between them, and not of a bonded gate stack. Our DFT code has no PAW file of Eu, Gd or Yb with 4f in the core, so VASP calculated these cells. The undoped ones are our DFT code's.", "check_against_measurements": "This method missed its check: for six elements, differences between mean shifts were 0.32 V off, where 0.25 was allowed and predicting no change gives 0.44. That supports a large change's direction, and not its size. The other quantities are unchecked. No measured shift was compared for Tc. No measured shift was compared for Yb.", "limits": "There is no silicon channel, gate metal or fixed charge, and the layer was put at the interface by hand. The potentials have no explicit long-range electrostatics. PET-MAD's energies favour large dipoles more than r²SCAN's do, so it probably exaggerates differences between layers. The slab's free faces can set its gap. The melt's height is fixed by an assumed volume for each oxide, which the added thickness mostly repeats.", "note": "This is one small glass. Its step scatters from glass to glass by 0.6 to 1.2 V, depending on the layer, so only the mean of many is a prediction. A state's shares are of its weight inside VASP's PAW spheres, and another division would give other shares.", "zero_of_the_shifts": "The blank only adds HfO₂ to HfO₂, which should shift nothing, yet its vacuum step lies 0.26 ± 0.05 V from that of the stack with no layer, for an unknown cause. So the zero of these shifts is unsure by about that much, and those from the blank were mostly more negative than the measured ones.", "left_out_of_the_mean_because": "the gap was under 0.2 eV", "r2SCAN": {"vacuum_step_hafnia_less_silica_eV": -3.113, "slab_gap_eV": 0.038, "highest_filled_state_shares": {"O": 0.96, "Si": 0.01, "Hf": 0.01, "Yb": 0.0, "Tc": 0.01}, "lowest_empty_state_shares": {"O": 0.36, "Si": 0.0, "Hf": 0.05, "Yb": 0.0, "Tc": 0.59}, "threshold_shift_V": 2.145, "largest_force_left_eV_per_angstrom": 0.555, "dopants": {"Tc": {"effective_coordination_number": 3.94, "oxygen_bond_angstrom": 1.716, "share_of_its_oxygens_on_Si": 0.0, "share_of_its_oxygens_on_Hf": 0.31}, "Yb": {"effective_coordination_number": 5.57, "oxygen_bond_angstrom": 2.217, "share_of_its_oxygens_on_Si": 0.0, "share_of_its_oxygens_on_Hf": 0.72}}, "Si_O_Si_bridges": 48, "oxygens_on_one_Si": 1, "O_O_bonds": 0}, "structure_from_the_learned_potentials": {"cell_angstrom": [10.5, 10.5, 31.0], "elements": "O O O Si O O Si O O Si Si Si O O Si Si O Si O Si O Si Si Si O O Si O Si O O O Si Si O O Si O O Si O O Si O O O O O O O O O O Si O Si Si O O Si O O O O O O O O Si O O O O Hf Hf O O O O O O O O Hf Hf O O Hf O O O Hf O O O O Hf Hf O O O O Hf O Hf O O O Hf O Hf Hf O O O O O Hf Hf Hf O O O Hf Hf O O Hf O Hf O O O Hf O Hf O O O O Hf O Hf O O O Yb O O O O O Tc O Tc O Yb Tc O Yb Tc O O O O O O O O Yb O O", "tags": "0110111100111100010000100000110111010111101111010000110011100111100010102121122122212112121111111122221112222122121112211221221112222211211222111111111111111111111111111111", "positions_angstrom": [[9.99, 1.163, 5.423], [6.561, 1.434, 10.64], [4.321, 7.258, 10.917], [6.334, 0.602, 7.213], [10.103, 8.278, 9.385], [4.737, 5.61, 16.844], [8.266, 3.878, 11.879], [0.45, 9.356, 11.482], [8.33, 4.993, 7.915], [7.31, 4.896, 9.179], [0.063, 1.643, 9.288], [4.227, 8.472, 9.892], [8.29, 9.757, 10.766], [9.886, 3.825, 12.133], [10.016, 8.405, 7.803], [2.273, 7.023, 7.033], [2.165, 5.665, 6.135], [7.549, 6.672, 11.593], [5.89, 4.426, 8.499], [10.462, 2.546, 6.212], [2.137, 4.033, 8.204], [7.879, 7.685, 5.989], [3.684, 4.353, 11.812], [8.198, 4.75, 6.298], [9.816, 9.944, 7.302], [5.176, 10.099, 6.661], [4.969, 8.501, 6.883], [7.59, 0.715, 6.194], [5.979, 2.066, 12.015], [7.2, 6.281, 10.022], [8.616, 7.689, 7.427], [4.853, 3.222, 11.914], [0.807, 3.89, 11.334], [9.569, 8.742, 10.844], [2.608, 6.528, 8.558], [7.926, 3.85, 10.271], [9.007, 10.452, 5.978], [2.164, 3.819, 12.251], [3.583, 4.666, 10.225], [7.691, 0.525, 9.947], [2.732, 0.216, 11.644], [3.49, 7.952, 6.438], [4.749, 7.228, 12.605], [8.97, 7.478, 11.64], [9.02, 1.4, 9.677], [5.194, 0.819, 12.74], [8.546, 9.016, 5.226], [1.021, 5.199, 10.35], [6.987, 0.029, 8.578], [0.841, 7.789, 7.082], [8.214, 6.169, 5.456], [1.482, 3.083, 5.851], [6.373, 7.456, 12.31], [4.257, 10.174, 12.029], [6.249, 7.796, 6.145], [5.566, 3.624, 7.1], [2.329, 5.153, 9.363], [2.189, 7.917, 14.64], [1.016, 0.346, 9.432], [2.477, 4.132, 6.619], [10.492, 2.224, 7.795], [7.368, 2.724, 12.636], [4.927, 9.782, 10.588], [2.637, 8.915, 9.748], [4.906, 7.045, 14.324], [5.664, 2.043, 7.413], [4.088, 3.887, 6.472], [4.992, 8.235, 8.472], [1.724, 9.957, 10.599], [6.736, 4.058, 6.052], [0.754, 2.644, 10.326], [9.41, 3.754, 5.868], [3.61, 0.449, 23.76], [8.484, 9.101, 18.868], [2.198, 5.705, 24.245], [10.333, 9.188, 15.143], [8.45, 4.072, 19.667], [8.818, 2.207, 25.725], [8.82, 9.203, 25.726], [2.425, 5.429, 22.114], [1.083, 0.456, 23.96], [6.334, 3.957, 23.96], [0.761, 9.206, 25.772], [6.445, 6.693, 17.43], [10.114, 0.455, 25.352], [7.069, 4.681, 17.573], [2.531, 2.442, 22.136], [2.199, 9.205, 24.246], [5.092, 8.159, 16.972], [8.819, 5.707, 25.727], [3.25, 10.42, 19.536], [8.636, 3.993, 21.689], [3.198, 3.873, 20.135], [7.104, 9.17, 22.168], [1.112, 5.059, 19.202], [7.701, 2.107, 22.085], [3.118, 7.378, 21.452], [6.436, 7.31, 21.269], [8.862, 7.45, 23.768], [3.569, 9.203, 25.718], [8.862, 0.451, 23.769], [0.76, 2.206, 25.773], [3.112, 0.53, 21.484], [7.539, 5.736, 22.142], [9.898, 7.454, 21.8], [6.335, 0.458, 23.96], [3.609, 3.953, 23.762], [1.081, 3.955, 23.957], [4.862, 7.455, 25.347], [2.529, 9.214, 22.194], [7.45, 9.206, 24.253], [2.197, 2.206, 24.245], [10.281, 2.794, 21.498], [6.008, 2.206, 25.774], [4.878, 0.442, 17.256], [1.15, 0.669, 20.737], [10.181, 5.347, 21.718], [4.862, 0.454, 25.346], [10.114, 3.955, 25.351], [1.226, 4.175, 20.976], [4.988, 1.36, 21.321], [1.084, 7.455, 23.959], [6.335, 7.457, 23.962], [4.269, 4.007, 21.73], [4.862, 3.955, 25.346], [6.009, 5.705, 25.774], [10.142, 1.959, 18.609], [3.801, 7.092, 15.852], [3.22, 7.138, 19.348], [7.449, 2.207, 24.252], [3.567, 2.204, 25.716], [3.569, 5.707, 25.717], [0.762, 5.704, 25.772], [10.114, 7.455, 25.351], [1.114, 7.427, 20.803], [9.955, 0.678, 21.79], [3.611, 7.451, 23.761], [4.787, 8.526, 21.078], [5.975, 3.904, 20.434], [8.859, 3.954, 23.769], [7.449, 5.706, 24.254], [6.008, 9.208, 25.773], [6.733, 0.374, 21.169], [4.843, 5.965, 21.671], [4.298, 2.454, 15.44], [6.085, 6.924, 19.303], [1.35, 0.281, 18.664], [2.142, 0.149, 14.505], [0.359, 0.941, 16.299], [4.075, 5.642, 12.667], [7.108, 1.941, 18.697], [8.093, 7.765, 17.463], [9.453, 1.515, 17.088], [2.493, 1.976, 17.507], [4.167, 1.967, 17.034], [10.485, 9.104, 18.7], [1.124, 7.194, 18.63], [6.887, 3.59, 18.936], [2.118, 9.254, 17.024], [4.641, 8.964, 18.919], [1.494, 9.341, 15.324], [8.694, 0.25, 20.366], [6.557, 9.785, 19.456], [4.894, 3.208, 18.062], [7.777, 5.303, 12.433], [10.214, 9.3, 22.276], [8.486, 7.69, 20.4], [8.746, 2.8, 16.28], [4.121, 8.813, 12.886], [3.238, 5.08, 18.323], [8.401, 0.146, 17.291], [2.177, 6.335, 16.95]]}, "structure_after_r2SCAN": {"cell_angstrom": [10.5, 10.5, 31.0], "elements": "O O O Si O O Si O O Si Si Si O O Si Si O Si O Si O Si Si Si O O Si O Si O O O Si Si O O Si O O Si O O Si O O O O O O O O O O Si O Si Si O O Si O O O O O O O O Si O O O O Hf Hf O O O O O O O O Hf Hf O O Hf O O O Hf O O O O Hf Hf O O O O Hf O Hf O O O Hf O Hf Hf O O O O O Hf Hf Hf O O O Hf Hf O O Hf O Hf O O O Hf O Hf O O O O Hf O Hf O O O Yb O O O O O Tc O Tc O Yb Tc O Yb Tc O O O O O O O O Yb O O", "tags": "0110111100111100010000100000110111010111101111010000110011100111100010102121122122212112121111111122221112222122121112211221221112222211211222111111111111111111111111111111", "positions_angstrom": [[9.99, 1.163, 5.423], [6.578, 1.432, 10.647], [4.438, 7.288, 10.962], [6.334, 0.602, 7.213], [10.1, 8.276, 9.391], [4.798, 5.771, 17.143], [8.296, 3.854, 11.877], [0.44, 9.35, 11.494], [8.33, 4.993, 7.915], [7.31, 4.896, 9.179], [0.087, 1.627, 9.277], [4.249, 8.477, 9.892], [8.278, 9.744, 10.77], [9.914, 3.78, 12.138], [10.016, 8.405, 7.803], [2.273, 7.023, 7.033], [2.165, 5.665, 6.135], [7.568, 6.643, 11.629], [5.89, 4.426, 8.499], [10.462, 2.546, 6.212], [2.137, 4.033, 8.204], [7.879, 7.685, 5.989], [3.696, 4.371, 11.816], [8.198, 4.75, 6.298], [9.816, 9.944, 7.302], [5.176, 10.099, 6.661], [4.969, 8.501, 6.883], [7.59, 0.715, 6.194], [5.996, 2.081, 12.007], [7.187, 6.264, 10.07], [8.616, 7.689, 7.427], [4.893, 3.269, 11.92], [0.828, 3.863, 11.328], [9.561, 8.737, 10.844], [2.608, 6.528, 8.558], [7.936, 3.849, 10.277], [9.007, 10.452, 5.978], [2.189, 3.816, 12.252], [3.587, 4.714, 10.241], [7.704, 0.519, 9.938], [2.732, 0.186, 11.686], [3.49, 7.952, 6.438], [4.76, 7.242, 12.69], [8.966, 7.481, 11.662], [9.051, 1.375, 9.694], [5.188, 0.85, 12.739], [8.546, 9.016, 5.226], [1.021, 5.184, 10.358], [6.987, 0.029, 8.578], [0.841, 7.789, 7.082], [8.214, 6.169, 5.456], [1.482, 3.083, 5.851], [6.397, 7.385, 12.438], [4.263, 10.182, 12.055], [6.249, 7.796, 6.145], [5.566, 3.624, 7.1], [2.322, 5.152, 9.354], [2.324, 8.146, 14.961], [1.052, 0.331, 9.441], [2.477, 4.132, 6.619], [10.492, 2.224, 7.795], [7.386, 2.715, 12.646], [4.936, 9.781, 10.615], [2.65, 8.87, 9.819], [4.826, 7.043, 14.439], [5.664, 2.043, 7.413], [4.088, 3.887, 6.472], [4.992, 8.235, 8.472], [1.72, 9.941, 10.626], [6.736, 4.058, 6.052], [0.788, 2.621, 10.323], [9.41, 3.754, 5.868], [3.652, 0.712, 24.099], [8.509, 9.32, 19.199], [2.239, 5.968, 24.584], [10.391, 9.332, 15.285], [8.496, 4.257, 20.022], [8.86, 2.47, 26.063], [8.862, 9.466, 26.065], [2.469, 5.691, 22.466], [1.124, 0.719, 24.298], [6.375, 4.22, 24.299], [0.802, 9.47, 26.11], [6.472, 6.902, 17.742], [10.156, 0.718, 25.691], [7.055, 4.858, 17.96], [2.573, 2.71, 22.472], [2.24, 9.468, 24.584], [5.108, 8.304, 17.216], [8.861, 5.97, 26.066], [3.234, 10.587, 19.87], [8.7, 4.249, 22.072], [3.238, 4.172, 20.495], [7.119, 9.43, 22.515], [1.167, 5.318, 19.57], [7.72, 2.386, 22.435], [3.157, 7.648, 21.781], [6.47, 7.581, 21.573], [8.903, 7.713, 24.106], [3.61, 9.466, 26.057], [8.904, 0.714, 24.108], [0.802, 2.469, 26.112], [3.128, 0.768, 21.789], [7.573, 5.983, 22.48], [9.945, 7.712, 22.145], [6.376, 0.721, 24.298], [3.65, 4.216, 24.101], [1.122, 4.218, 24.296], [4.903, 7.718, 25.686], [2.579, 9.476, 22.542], [7.492, 9.47, 24.591], [2.238, 2.47, 24.583], [10.318, 3.053, 21.846], [6.05, 2.469, 26.112], [4.906, 0.619, 17.668], [1.172, 0.937, 21.052], [10.232, 5.6, 22.073], [4.903, 0.718, 25.684], [10.156, 4.218, 25.69], [1.276, 4.423, 21.329], [5.012, 1.509, 21.607], [1.125, 7.718, 24.298], [6.377, 7.72, 24.3], [4.273, 4.331, 22.098], [4.903, 4.218, 25.685], [6.05, 5.968, 26.113], [10.141, 2.124, 18.801], [3.873, 7.179, 16.05], [3.249, 7.386, 19.693], [7.49, 2.47, 24.59], [3.608, 2.467, 26.054], [3.61, 5.97, 26.055], [0.803, 5.967, 26.11], [10.156, 7.718, 25.69], [1.148, 7.686, 21.148], [10.005, 0.915, 22.122], [3.652, 7.714, 24.099], [4.815, 8.754, 21.374], [5.956, 4.157, 20.771], [8.901, 4.217, 24.108], [7.491, 5.969, 24.592], [6.05, 9.471, 26.112], [6.782, 0.602, 21.473], [4.882, 6.253, 22.02], [4.346, 2.572, 15.822], [6.089, 7.134, 19.611], [1.354, 0.49, 18.968], [2.147, 0.361, 14.698], [0.293, 1.11, 16.447], [4.049, 5.686, 12.684], [7.084, 2.136, 19.158], [8.119, 7.946, 17.85], [9.427, 1.655, 17.297], [2.503, 2.125, 17.831], [4.186, 2.133, 17.416], [10.495, 9.321, 19.045], [1.15, 7.418, 18.962], [6.93, 3.808, 19.339], [2.05, 9.589, 17.278], [4.658, 9.177, 19.191], [1.526, 9.564, 15.548], [8.736, 0.484, 20.713], [6.589, 9.942, 19.819], [4.874, 3.4, 18.418], [7.837, 5.28, 12.467], [10.257, 9.554, 22.637], [8.52, 7.944, 20.766], [8.636, 2.917, 16.531], [4.173, 8.83, 12.943], [3.311, 5.358, 18.671], [8.372, 0.306, 17.618], [2.266, 6.604, 17.3]]}, "run_times": ["melt and quench of 2 cells with the learned potential PET-MAD, 64 runs (172 atoms): 3,918 to 6,129 s each on 4 vCPUs (AMD EPYC).", "r²SCAN relaxation in VASP, 125 runs (172 atoms): 1,512 to 23,569 s each on 16 vCPUs (AMD EPYC, Intel Xeon).", "HSE06 single point in VASP, 4 runs (172 atoms): 1,584 to 2,868 s each on 16 vCPUs (AMD EPYC).", "r²SCAN relaxation in VASP, with no result as it passed its time limit, 2 runs: 24,004 s each on 16 vCPUs (AMD EPYC)."]}